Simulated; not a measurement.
{"formula": "BaYCuTe3", "space_group": "Cmcm", "property": "barrier to an ion's migration", "of": {"ion": "Cu", "charge": 1, "mechanism": "vacancy", "path": "the easiest"}, "method": {"name": "r²SCAN+rVV10 in a supercell, on paths from nudged elastic bands in the learned potential PET-MAD", "program": "The DFT code, with UPET 0.3.1 and ASE 3.30 for the paths", "known_error": ""}, "notes": ["The barrier is the least energy, above the lowest form of one isolated vacancy, at which the hops that were found join into an endless path. The energy to make the vacancy, its binding to other defects, and zero-point motion are left out.", "The supercell has 60 atoms and repeats every 11.4 Å, with the crystal's lattice held. The vacancy is made by removing Cu⁺, against a uniform background charge, so no polaron goes with it.", "The potential's own figures and the size corrections come from structures that the learned potential PET-MAD relaxed and DFT didn't. The potential was trained on r²SCAN, and has no notion of charge.", "Each energy has its own size correction, for the strain between the defect and its periodic copies, which the potential finds in a cell of 240 atoms.", "The search follows a limited number of forms and hops, and can miss a lower path.", "Fixed settings of the search for hops, unless a run says otherwise: BFGS relaxes the defect's forms to 0.015 eV/Å or for 150 steps, whichever comes first. Each hop is first relaxed halfway along, in up to 5 of the roomiest ways past the atoms in between. Only hops that may bear on a barrier, and a few more, get a band, by one of those ways. Another way gets one only if its middle lies below that band's top, so a lower way can be missed. A band starts with 5 to 9 images between its ends, and has springs of 1 eV/Å² and the improved tangent. FIRE moves it to 0.3 eV/Å or for 25 steps, and then, with its top image climbing and looser limits for the others, to 0.04 eV/Å or for 80 steps. A band that passes a resting place is split there. A top image that hasn't settled is then moved on its own, by BFGS. A hop is given up if its ends relax to other places, if over 0.12 eV/Å is left on its top image, or if an atom jumps over 2.2 Å between images. In a larger cell BFGS relaxes each form and saddle to 0.01 eV/Å or for 110 steps, with a saddle kept from moving along its unstable mode, or along its band if none is found. It counts as lost there if its fastest atom's distance to one of its 4 nearest neighbours changes by over 0.3 Å. Any band still running 120 minutes into the search is stopped, and so is any relaxation at 180 minutes.", "Fixed settings of the denser bands in PET-MAD: up to 12 hops that still have no saddle, and may decide the easiest path or the barrier that was asked for, get such bands from two starts, and keep the lower. Those have 7 to 35 images between their ends, whatever number the run has set, and springs of 5 eV/Å². FIRE moves them whole for up to 250 steps, and only then do their top images climb, by BFGS. They are given up 220 minutes into the search, and in this potential the search's other two limits on time are 180 minutes longer than usual.", "Fixed settings of DFT's correction of a hop: it takes up to 10 quasi-Newton steps, which start from the potential's force constants and move no atom over 0.2 Å. They end once the next is predicted to change the energy by under 0.02 eV, or 0.06 after the last that is allowed, and that change is added. A saddle whose first forces reach 0.15 eV/Å (rms) is also tested by a step off it, if any step is left.", "The values leave out spin–orbit coupling.", "The remaining notes are on the crystal's structure and ground state.", "r²SCAN+rVV10 puts Cu's and Ag's filled d levels too high, so such a compound's gap is typically 0.6 to 1.1 eV too narrow, and can close.", "With spin–orbit coupling a gap in r²SCAN+rVV10 is usually too narrow, so it needn't be nearer the real one than the gap without."], "caution": "Some of these results are doubtful; see the notes after them.", "values": {"barrier_eV": 1.39, "path_crosses_the_crystal": "along a", "hops_calculated_in_DFT": [{"between": "two Cu sites", "length_Å": 4.41, "direction": "along a", "saddle_above_the_lowest_form_eV": 1.39}], "neighbours_of_the_moving_ion": {"at_the_limiting_saddle": "3 Te at 2.49 to 2.69 Å and 1 Y at 2.75 Å", "nearest_other_atom_there": "Ba at 3.01 Å", "nearest_Te_there_had_they_not_moved": "2.24 to 2.85 Å", "nearest_Te_when_it_is_on_its_lattice_site": "4 at 2.64 to 2.68 Å"}, "size_correction_in_the_barrier_eV": -0.02, "by_the_learned_potential_alone": {"barrier_eV": 1.42, "energies_along_the_limiting_hop_without_size_correction_eV": [0.01, 0.16, 0.39, 0.77, 1.25, 1.44, 1.26, 0.77, 0.39, 0.16, 0.01], "limiting_hop_bows_by_Å": 0.8}}, "structure": {"cell": {"a": 4.41, "b": 14.79, "c": 11.355}, "sites": [["Ba", "4c", 0, 0.2507, 0.25], ["Y", "4a", 0, 0, 0], ["Cu", "4c", 0, 0.5334, 0.25], ["Te", "4c", 0, 0.9306, 0.25], ["Te", "8f", 0, 0.3625, 0.5613]], "relaxed_in": "r²SCAN+rVV10", "starting_structure": "a measured one from the Crystallography Open Database"}, "ground_state": {"method": "r²SCAN+rVV10", "program": "dft", "energy_above_hull_meV_per_atom": 0, "magnetic_order": "none"}, "notes_on_the_results": {"notes": ["For the vacancy, DFT's energy is that of a structure which the potential relaxed and DFT didn't, since DFT's forces on it were already small.", "On the potential's vacancy and saddle, r²SCAN+rVV10 found forces of 0.05 eV/Å (rms). Relaxing the saddle in r²SCAN+rVV10 moved atoms by up to 0.20 Å. That took 1 step for the saddle.", "Of 5 candidate hops, the potential has a finished band for each. With no correction for the cell's size, it has the limiting hop's top at 1.44 eV. The lowest hops that this calculation left to the potential are one of 7.26 Å, with its top at 1.99 eV by a path that bows 2.8 Å; one of 5.76 Å in the bc plane, at 2.00 eV; one of 7.72 Å along ⟨110⟩, at 2.00 eV by a path that bows 3.8 Å.", "Joining hops into one network in all three directions takes 1.89 eV, by a calculation that rests partly on structures which only the potential relaxed. As the potential relaxes it, the path of the 1.89 eV hop bows 2.8 Å, so there may be other ways between its ends, which weren't followed.", "In the supercell the potential has 1.44 eV for the saddle that limits its own easiest path, and on the same structures, with no atom moved, a second potential, PET-OMat, has 1.36 eV."]}, "run_times": {"this_property": ["The learned potential PET-MAD, relaxations and nudged elastic bands for a vacancy's hops, then single points of the smaller cell in PET-OMat (59 atoms, at least 5 paths, minima and saddles relaxed again with 239 atoms): 23 min on 16 vCPUs (AMD EPYC).", "The learned potential PET-MAD, finite-difference Hessian to precondition DFT's steps, 2 runs (59 atoms): 51 to 52 s each on 4 vCPUs (AMD EPYC).", "r²SCAN+rVV10 single point, 3 runs (59 atoms, 4 k-points, charged cell): 16 to 45 s each on 16 vCPUs, summing to 80 s.", "Together these used 6.7 vCPU-hours."]}}